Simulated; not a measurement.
{"material": "amorphous SiO₂/largely crystalline HfO₂ with an oxide layer of 75% La and 25% Li", "family": "dipole layers between amorphous silica and largely crystalline hafnia", "design": {"dopant": "La", "codopant": "Li", "share": 25}, "added_cations_1e14_per_cm2": {"La": 5.44, "Li": 1.81}, "method": "Learned potentials made this structure. NEP89 quenched the two films, and PET-MAD relaxed them, and then, with every mass set to 25 u, melted the middle of the stack at 5000 K, held it at 3200 K for 4.5 ps, cooled it to 1400 K in 9 ps and then to 100 K, and relaxed it. r²SCAN at 500 eV (PAW, Γ point, dipole correction) then relaxed it for up to 12 steps, towards 0.12 eV/Å. Atoms tagged 0 stayed where the potentials put them, and those tagged 2 moved as one body. The undoped stacks' and crystalline oxides' values were calculated beforehand in the DFT code, with the same PAW files. A threshold shift is the vacuum step of a blank, which is the same stack with a layer of HfO₂, less this stack's.", "check_against_measurements": "This method missed its check: for six elements, differences between mean shifts were 0.32 V off, where 0.25 was allowed and predicting no change gives 0.44. That supports a large change's direction, and not its size. The other quantities are unchecked. No measured shift was compared for Li.", "limits": "There is no silicon channel, gate metal or fixed charge, and the layer was put at the interface by hand. The potentials have no explicit long-range electrostatics. PET-MAD's energies favour large dipoles more than r²SCAN's do, so it probably exaggerates differences between layers. The slab's free faces can set its gap. The melt's height is fixed by an assumed volume for each oxide, which the added thickness mostly repeats.", "note": "This is one small glass. Its step scatters from glass to glass by 0.6 to 1.2 V, depending on the layer, so only the mean of many is a prediction. A state's shares are as the DFT code divides it among the atoms, and another division would give other shares.", "zero_of_the_shifts": "The blank only adds HfO₂ to HfO₂, which should shift nothing, yet its vacuum step lies 0.26 ± 0.05 V from that of the stack with no layer, for an unknown cause. So the zero of these shifts is unsure by about that much, and those from the blank were mostly more negative than the measured ones.", "threshold_shift_of_all_cells_V": {"mean": -0.738, "standard_error": 0.068, "cells": 127, "mean_from_the_stack_with_no_layer": -0.471}, "r2SCAN": {"vacuum_step_hafnia_less_silica_eV": -0.828, "slab_gap_eV": 4.256, "highest_filled_state_shares": {"O": 0.95, "Si": 0.0, "Hf": 0.04, "La": 0.0, "Li": 0.0}, "lowest_empty_state_shares": {"O": 0.42, "Si": 0.0, "Hf": 0.48, "La": 0.1, "Li": 0.0}, "threshold_shift_V": -0.817, "largest_force_left_eV_per_angstrom": 0.193, "dopants": {"La": {"effective_coordination_number": 5.27, "oxygen_bond_angstrom": 2.432, "share_of_its_oxygens_on_Si": 0.45, "share_of_its_oxygens_on_Hf": 0.66}, "Li": {"effective_coordination_number": 2.95, "oxygen_bond_angstrom": 2.018, "share_of_its_oxygens_on_Si": 1.0, "share_of_its_oxygens_on_Hf": 0.12}}, "Si_O_Si_bridges": 40, "oxygens_on_one_Si": 16, "O_O_bonds": 0}, "structure_from_the_learned_potentials": {"cell_angstrom": [10.5, 10.5, 29.0], "elements": "O Si Si O O Si Si O O Si O O Si O O O O O Si O O O O O O O O O Si O O Si O O O Si Si O O O Si O O O Si O O Si O O Si Si Si O Si O O O O Si O O Si Si Si O Si Si O O O O O O Hf O Hf Hf O O O O Hf Hf O Hf O O O O O O Hf Hf O O Hf Hf O O Hf O O Hf Hf O O O O Hf Hf O O Hf O O Hf O O O O O Hf O O Hf O Hf O Hf O O O O Hf O O O Hf O O O O Hf O O La La O O O O La O La O O Li O La Li La", "tags": "011101000001011010001111010101010000000011110111101000111001010111011001112211222121221112221211221122122221111211211122121212111222221211221121111111111111111111", "positions_angstrom": [[0.079, 10.281, 7.774], [6.527, 1.52, 14.528], [6.227, 5.53, 13.45], [0.991, 3.814, 9.977], [1.404, 2.57, 7.57], [6.874, 2.885, 9.263], [5.028, 10.358, 7.139], [2.867, 2.865, 5.46], [10.083, 4.404, 7.794], [9.795, 4.608, 6.183], [2.537, 8.238, 8.543], [7.792, 5.365, 13.21], [1.362, 2.436, 5.949], [0.21, 8.012, 12.765], [10.354, 0.128, 12.667], [9.0, 10.304, 5.615], [8.066, 6.923, 10.592], [5.268, 10.115, 8.718], [1.043, 3.939, 8.37], [8.203, 4.44, 5.831], [8.673, 9.211, 9.415], [5.352, 5.03, 12.133], [9.294, 2.508, 12.034], [0.91, 9.127, 10.31], [4.459, 1.349, 6.835], [1.391, 1.768, 11.507], [0.972, 0.906, 5.559], [4.007, 5.49, 9.777], [0.024, 10.211, 6.137], [1.074, 4.257, 12.498], [4.045, 9.175, 6.606], [9.65, 9.252, 13.142], [6.815, 3.069, 7.614], [0.403, 8.743, 5.616], [2.076, 5.134, 7.976], [9.358, 0.05, 8.827], [3.682, 5.298, 8.197], [0.218, 3.483, 5.422], [10.279, 6.094, 5.733], [7.656, 1.917, 5.496], [4.608, 4.411, 10.842], [2.773, 8.599, 12.134], [6.619, 0.613, 15.886], [9.282, 9.127, 14.696], [0.621, 7.326, 6.356], [6.766, 1.344, 10.002], [7.728, 2.567, 14.699], [5.702, 0.089, 10.177], [6.415, 9.194, 10.752], [2.228, 7.192, 6.145], [1.36, 8.119, 11.609], [4.264, 2.882, 6.306], [7.805, 0.562, 6.36], [8.265, 0.832, 7.906], [10.27, 1.352, 11.593], [8.398, 9.031, 12.155], [5.527, 3.477, 9.942], [6.435, 10.212, 6.356], [4.238, 3.925, 7.564], [1.196, 4.186, 14.171], [4.31, 6.599, 7.444], [1.197, 6.824, 10.514], [3.308, 7.849, 7.154], [1.765, 3.343, 11.349], [1.116, 7.882, 9.212], [9.874, 0.927, 10.064], [7.058, 3.302, 6.044], [7.928, 8.488, 10.684], [2.681, 3.634, 14.517], [5.545, 3.432, 5.427], [0.199, 7.421, 7.94], [8.112, 3.66, 9.846], [4.543, 7.242, 19.979], [5.033, 9.047, 15.321], [4.122, 3.727, 22.052], [0.24, 3.73, 23.527], [4.851, 5.297, 19.398], [9.178, 2.824, 16.01], [5.537, 5.482, 21.569], [3.008, 5.477, 21.764], [2.682, 0.226, 23.575], [8.374, 2.117, 17.966], [6.786, 1.976, 23.153], [0.184, 8.962, 19.464], [8.259, 5.478, 21.764], [6.786, 8.976, 23.153], [0.106, 3.152, 14.712], [3.205, 10.462, 17.736], [5.744, 5.677, 17.681], [7.931, 7.226, 23.576], [5.491, 3.73, 23.524], [5.535, 1.98, 21.567], [2.979, 1.813, 18.983], [1.537, 8.975, 23.154], [9.667, 3.85, 19.81], [9.358, 0.178, 19.899], [1.536, 5.476, 23.155], [4.123, 7.227, 22.054], [10.061, 9.167, 17.584], [9.603, 7.292, 19.891], [1.536, 1.976, 23.152], [0.241, 0.23, 23.526], [0.479, 5.999, 17.87], [9.374, 3.727, 22.052], [9.373, 7.229, 22.053], [0.24, 7.232, 23.529], [0.286, 1.981, 21.569], [4.984, 2.046, 14.862], [1.26, 0.508, 19.007], [5.438, 6.99, 16.007], [0.954, 5.021, 19.503], [3.009, 8.976, 21.764], [4.083, 2.429, 17.344], [4.208, 9.044, 19.075], [7.932, 0.226, 23.575], [1.418, 3.124, 18.957], [10.156, 1.858, 19.001], [4.111, 3.404, 19.905], [2.681, 7.224, 23.577], [3.008, 1.979, 21.763], [2.65, 0.276, 15.348], [8.258, 8.978, 21.764], [4.178, 3.802, 15.702], [2.682, 3.726, 23.578], [2.047, 8.326, 18.928], [9.372, 0.228, 22.051], [4.164, 7.879, 17.407], [4.481, 0.282, 16.175], [1.445, 8.241, 16.137], [4.122, 0.228, 22.052], [5.49, 0.231, 23.525], [0.287, 5.482, 21.57], [8.258, 1.978, 21.763], [5.49, 7.23, 23.528], [2.364, 6.89, 17.293], [0.287, 8.98, 21.568], [3.594, 5.754, 16.103], [0.917, 5.666, 14.699], [6.787, 5.476, 23.154], [5.537, 8.98, 21.57], [2.829, 5.5, 18.864], [7.395, 7.392, 16.537], [7.932, 3.726, 23.577], [1.365, 10.224, 16.765], [4.463, 0.287, 11.147], [6.642, 4.135, 19.504], [9.105, 4.946, 11.355], [7.862, 9.619, 16.988], [0.051, 1.403, 16.904], [3.345, 3.517, 11.339], [6.515, 0.685, 13.172], [5.778, 9.988, 18.149], [4.984, 9.179, 12.917], [5.757, 7.05, 13.851], [9.861, 6.914, 15.569], [4.135, 0.446, 19.988], [5.718, 4.823, 14.868], [2.609, 0.073, 11.072], [8.945, 4.675, 16.567], [8.128, 5.521, 18.502], [7.566, 1.696, 11.917], [6.402, 1.946, 19.373]]}, "structure_after_r2SCAN": {"cell_angstrom": [10.5, 10.5, 29.0], "elements": "O Si Si O O Si Si O O Si O O Si O O O O O Si O O O O O O O O O Si O O Si O O O Si Si O O O Si O O O Si O O Si O O Si Si Si O Si O O O O Si O O Si Si Si O Si Si O O O O O O Hf O Hf Hf O O O O Hf Hf O Hf O O O O O O Hf Hf O O Hf Hf O O Hf O O Hf Hf O O O O Hf Hf O O Hf O O Hf O O O O O Hf O O Hf O Hf O Hf O O O O Hf O O O Hf O O O O Hf O O La La O O O O La O La O O Li O La Li La", "tags": "011101000001011010001111010101010000000011110111101000111001010111011001112211222121221112221211221122122221111211211122121212111222221211221121111111111111111111", "positions_angstrom": [[0.079, 10.281, 7.774], [6.322, 1.546, 14.3], [6.325, 5.535, 13.284], [1.022, 3.826, 9.99], [1.404, 2.57, 7.57], [6.827, 2.832, 9.251], [5.028, 10.358, 7.139], [2.867, 2.865, 5.46], [10.083, 4.404, 7.794], [9.795, 4.608, 6.183], [2.537, 8.238, 8.543], [7.941, 5.58, 13.225], [1.362, 2.436, 5.949], [0.073, 8.004, 12.707], [10.299, 0.162, 12.678], [9.0, 10.304, 5.615], [8.019, 6.922, 10.51], [5.268, 10.115, 8.718], [1.043, 3.939, 8.37], [8.203, 4.44, 5.831], [8.63, 9.193, 9.304], [5.642, 4.911, 11.918], [9.34, 2.588, 11.955], [0.847, 9.116, 10.278], [4.459, 1.349, 6.835], [1.401, 1.796, 11.527], [0.972, 0.906, 5.559], [4.044, 5.468, 9.77], [0.024, 10.211, 6.137], [1.129, 4.307, 12.563], [4.045, 9.175, 6.606], [9.529, 9.274, 13.033], [6.815, 3.069, 7.614], [0.403, 8.743, 5.616], [2.076, 5.134, 7.976], [9.358, 0.05, 8.827], [3.682, 5.298, 8.197], [0.218, 3.483, 5.422], [10.279, 6.094, 5.733], [7.656, 1.917, 5.496], [4.647, 4.342, 10.783], [2.655, 8.59, 12.108], [6.449, 0.823, 15.765], [8.981, 9.082, 14.519], [0.621, 7.326, 6.356], [6.793, 1.31, 10.011], [7.568, 2.562, 14.209], [5.68, 0.098, 10.171], [6.343, 9.152, 10.675], [2.228, 7.192, 6.145], [1.253, 8.106, 11.586], [4.264, 2.882, 6.306], [7.805, 0.562, 6.36], [8.265, 0.832, 7.906], [10.277, 1.383, 11.582], [8.374, 9.139, 11.95], [5.395, 3.306, 9.839], [6.435, 10.212, 6.356], [4.238, 3.925, 7.564], [1.147, 4.163, 14.248], [4.31, 6.599, 7.444], [1.13, 6.809, 10.494], [3.308, 7.849, 7.154], [1.781, 3.38, 11.398], [1.112, 7.881, 9.198], [9.887, 0.906, 10.068], [7.058, 3.302, 6.044], [7.862, 8.489, 10.561], [2.511, 3.496, 14.742], [5.545, 3.432, 5.427], [0.199, 7.421, 7.94], [7.99, 3.692, 9.871], [4.196, 7.087, 19.54], [5.057, 9.066, 15.113], [3.819, 3.602, 21.632], [-0.063, 3.605, 23.106], [4.473, 5.145, 18.97], [8.878, 2.745, 15.705], [5.234, 5.357, 21.149], [2.705, 5.352, 21.344], [2.379, 0.101, 23.154], [8.121, 2.108, 17.642], [6.483, 1.852, 22.732], [-0.104, 8.83, 19.034], [7.956, 5.353, 21.344], [6.484, 8.851, 22.732], [-0.106, 3.242, 14.587], [2.871, 10.391, 17.351], [5.214, 5.279, 17.133], [7.628, 7.101, 23.156], [5.188, 3.605, 23.104], [5.232, 1.855, 21.147], [2.676, 1.674, 18.643], [1.234, 8.85, 22.734], [9.408, 3.768, 19.418], [9.034, 0.064, 19.487], [1.234, 5.351, 22.734], [3.82, 7.103, 21.633], [9.754, 9.062, 17.194], [9.26, 7.18, 19.498], [1.233, 1.852, 22.732], [-0.062, 0.105, 23.105], [0.124, 5.918, 17.501], [9.071, 3.602, 21.632], [9.07, 7.104, 21.632], [-0.063, 7.107, 23.108], [-0.017, 1.856, 21.148], [4.813, 2.14, 14.571], [0.959, 0.383, 18.668], [5.193, 6.964, 15.665], [0.696, 4.923, 19.06], [2.706, 8.851, 21.344], [4.061, 2.232, 17.134], [3.794, 8.882, 18.647], [7.629, 0.101, 23.155], [1.128, 3.008, 18.527], [9.881, 1.744, 18.648], [3.726, 3.326, 19.536], [2.378, 7.099, 23.157], [2.705, 1.854, 21.343], [2.512, 0.175, 14.97], [7.955, 8.853, 21.344], [4.228, 3.872, 15.61], [2.38, 3.602, 23.158], [1.724, 8.19, 18.483], [9.069, 0.103, 21.631], [3.804, 7.749, 16.967], [4.269, 0.312, 15.931], [1.147, 8.218, 15.694], [3.819, 0.103, 21.631], [5.187, 0.107, 23.105], [-0.015, 5.357, 21.15], [7.956, 1.854, 21.342], [5.187, 7.106, 23.108], [2.012, 6.685, 16.609], [-0.016, 8.856, 21.148], [3.467, 5.837, 15.396], [0.917, 5.634, 14.884], [6.484, 5.351, 22.734], [5.234, 8.856, 21.149], [2.535, 5.331, 18.218], [7.124, 7.201, 16.403], [7.63, 3.601, 23.156], [1.099, 10.137, 16.318], [4.39, 0.303, 11.069], [6.272, 4.032, 19.094], [9.134, 4.995, 11.225], [7.55, 9.512, 16.647], [-0.265, 1.271, 16.524], [3.365, 3.573, 11.411], [6.358, 0.582, 13.036], [5.409, 9.888, 17.756], [4.864, 9.142, 12.774], [5.707, 7.025, 13.573], [9.387, 6.701, 15.2], [3.809, 0.289, 19.592], [5.743, 4.78, 14.604], [2.551, 0.098, 11.074], [8.578, 4.594, 16.247], [7.858, 5.409, 18.243], [7.583, 1.796, 12.01], [6.091, 1.82, 18.907]]}, "run_times": ["melt and quench of 2 cells with the learned potential PET-MAD, 64 runs (162 atoms): 2,010 to 5,324 s each on 4 vCPUs (AMD EPYC, Intel Xeon).", "r²SCAN relaxation, 127 runs (162 atoms): 122 to 1,111 s each on 16 vCPUs (AMD EPYC, Intel Xeon).", "HSE06 single point, 4 runs (162 atoms): 418 to 564 s each on 16 vCPUs (AMD EPYC)."]}